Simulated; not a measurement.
{"material": "amorphous SiO₂/largely crystalline HfO₂ with an oxide layer of 75% Sc and 25% Ba", "family": "dipole layers between amorphous silica and largely crystalline hafnia", "design": {"dopant": "Ba", "codopant": "Sc", "share": 75}, "added_cations_1e14_per_cm2": {"Ba": 1.81, "Sc": 5.44}, "method": "Learned potentials made this structure. NEP89 quenched the two films, and PET-MAD relaxed them, and then, with every mass set to 25 u, melted the middle of the stack at 5000 K, held it at 3200 K for 4.5 ps, cooled it to 1400 K in 9 ps and then to 100 K, and relaxed it. r²SCAN at 500 eV (PAW, Γ point, dipole correction) then relaxed it for up to 12 steps, towards 0.12 eV/Å. Atoms tagged 0 stayed where the potentials put them, and those tagged 2 moved as one body. The undoped stacks' and crystalline oxides' values were calculated beforehand in the DFT code, with the same PAW files. A threshold shift is the vacuum step of a blank, which is the same stack with a layer of HfO₂, less this stack's.", "check_against_measurements": "This method missed its check: for six elements, differences between mean shifts were 0.32 V off, where 0.25 was allowed and predicting no change gives 0.44. That supports a large change's direction, and not its size. The other quantities are unchecked. No measured shift was compared for Ba. Measured with Sc alone, in other stacks: −0.05 V for a whole film of its oxide, with fixed charge taken out (Adachi et al., ECS Transactions 11(4), 157, 2007).", "limits": "There is no silicon channel, gate metal or fixed charge, and the layer was put at the interface by hand. The potentials have no explicit long-range electrostatics. PET-MAD's energies favour large dipoles more than r²SCAN's do, so it probably exaggerates differences between layers. The slab's free faces can set its gap. The melt's height is fixed by an assumed volume for each oxide, which the added thickness mostly repeats.", "note": "This is one small glass. Its step scatters from glass to glass by 0.6 to 1.2 V, depending on the layer, so only the mean of many is a prediction. A state's shares are as the DFT code divides it among the atoms, and another division would give other shares.", "zero_of_the_shifts": "The blank only adds HfO₂ to HfO₂, which should shift nothing, yet its vacuum step lies 0.26 ± 0.05 V from that of the stack with no layer, for an unknown cause. So the zero of these shifts is unsure by about that much, and those from the blank were mostly more negative than the measured ones.", "threshold_shift_of_all_cells_V": {"mean": -0.555, "standard_error": 0.081, "cells": 128, "mean_from_the_stack_with_no_layer": -0.291}, "r2SCAN": {"vacuum_step_hafnia_less_silica_eV": -2.889, "slab_gap_eV": 2.261, "highest_filled_state_shares": {"Si": 0.05, "O": 0.95, "Hf": 0.0, "Sc": 0.0, "Ba": 0.01}, "lowest_empty_state_shares": {"Si": 0.0, "O": 0.4, "Hf": 0.6, "Sc": 0.01, "Ba": 0.0}, "threshold_shift_V": 0.807, "largest_force_left_eV_per_angstrom": 0.102, "dopants": {"Ba": {"effective_coordination_number": 4.73, "oxygen_bond_angstrom": 2.699, "share_of_its_oxygens_on_Si": 0.82, "share_of_its_oxygens_on_Hf": 0.09}, "Sc": {"effective_coordination_number": 5.05, "oxygen_bond_angstrom": 2.094, "share_of_its_oxygens_on_Si": 0.38, "share_of_its_oxygens_on_Hf": 0.65}}, "Si_O_Si_bridges": 42, "oxygens_on_one_Si": 12, "O_O_bonds": 0}, "structure_from_the_learned_potentials": {"cell_angstrom": [10.5, 10.5, 29.0], "elements": "Si Si Si O O Si O Si O O O O O Si O Si O Si O O O Si O O Si O O O O O Si Si Si O Si Si O Si O O O O Si O Si O O O O O Si Si O O O Si Si O O O Si O O Si O O O O O O O O Hf O O O Hf O O O O O O O O O O O Hf Hf O O O O Hf O Hf Hf Hf Hf Hf O O O O Hf O Hf O Hf Hf O O O O Hf O O Hf O Hf Hf Hf O O Hf Hf O Hf Hf O O O O Hf O O O O O O O O O Sc O O O O Sc O O Sc O Ba Sc Sc Ba O O O O Sc", "tags": "1000001001111010101000100000111111001100000110100011111111101111011010001222122122122221111112211121212112121222112111222112211122122121112212211111111111111111111", "positions_angstrom": [[4.288, 6.351, 11.999], [4.351, 6.326, 8.88], [2.448, 8.462, 8.031], [2.838, 4.144, 6.191], [7.627, 9.33, 5.333], [5.653, 1.527, 7.781], [5.33, 0.586, 9.035], [7.677, 0.293, 6.028], [6.146, 0.677, 6.461], [3.487, 2.655, 14.406], [8.007, 7.885, 12.421], [3.839, 6.207, 10.442], [3.7, 7.774, 12.601], [7.079, 5.138, 6.134], [9.436, 10.434, 12.132], [1.261, 4.443, 6.441], [1.301, 3.375, 10.386], [0.442, 7.311, 6.382], [4.168, 9.762, 10.977], [1.574, 8.473, 6.648], [0.241, 3.421, 5.64], [9.214, 2.897, 5.956], [8.212, 5.266, 12.441], [8.537, 1.519, 5.297], [8.112, 7.9, 5.964], [5.745, 7.101, 8.722], [7.882, 7.853, 7.584], [10.353, 6.924, 7.833], [9.3, 3.834, 9.894], [0.81, 0.61, 10.445], [0.153, 7.459, 9.387], [9.858, 10.343, 10.603], [7.536, 6.494, 11.662], [0.32, 6.01, 10.131], [7.291, 6.694, 8.574], [4.309, 4.074, 6.87], [7.745, 9.329, 14.808], [7.096, 8.33, 13.71], [3.362, 9.729, 8.379], [4.557, 2.524, 7.182], [8.149, 4.062, 5.572], [8.451, 0.153, 7.446], [8.473, 1.536, 8.314], [9.794, 8.762, 10.022], [3.919, 0.107, 9.616], [7.405, 5.312, 7.725], [1.563, 8.255, 9.355], [3.285, 7.091, 7.946], [7.002, 2.208, 8.384], [9.685, 7.836, 5.529], [4.313, 9.3, 12.534], [3.785, 1.64, 13.045], [7.888, 6.596, 10.072], [3.778, 5.168, 13.043], [2.914, 0.439, 16.683], [9.552, 2.704, 15.406], [1.811, 1.882, 10.7], [8.874, 0.911, 9.77], [2.392, 1.884, 12.222], [4.376, 4.826, 8.304], [3.593, 4.361, 14.474], [5.911, 6.366, 11.883], [3.622, 10.485, 13.446], [0.244, 4.393, 9.58], [0.984, 4.418, 8.061], [3.078, 1.466, 9.773], [6.925, 6.884, 14.494], [9.368, 2.627, 7.554], [5.811, 9.117, 13.109], [7.318, 6.586, 5.399], [1.026, 5.926, 5.803], [5.529, 4.662, 5.944], [1.302, 9.931, 19.595], [3.833, 6.404, 21.88], [6.32, 1.158, 23.64], [3.833, 9.904, 21.882], [6.73, 3.022, 19.638], [6.362, 6.405, 21.683], [1.115, 6.4, 21.704], [5.205, 4.681, 20.07], [6.319, 4.656, 23.637], [3.521, 1.151, 23.7], [2.92, 2.985, 17.784], [8.76, 8.152, 23.703], [1.075, 4.651, 23.66], [6.32, 8.161, 23.633], [9.089, 2.898, 21.888], [8.123, 3.009, 18.079], [6.454, 9.902, 19.602], [3.283, 8.927, 16.901], [5.266, 8.199, 20.096], [10.457, 4.558, 19.714], [5.118, 6.252, 18.028], [6.362, 9.912, 21.679], [2.372, 6.402, 23.283], [7.744, 1.136, 19.691], [1.17, 6.149, 19.473], [8.792, 4.991, 17.838], [10.207, 1.149, 22.183], [9.202, 1.134, 18.241], [7.613, 9.903, 23.268], [2.494, 8.636, 18.726], [1.116, 9.903, 21.702], [5.701, 1.25, 16.34], [2.504, 4.53, 19.907], [2.371, 2.9, 23.283], [10.035, 6.604, 14.851], [10.204, 4.649, 22.186], [7.8, 8.254, 19.94], [7.613, 6.402, 23.27], [2.372, 9.902, 23.284], [9.089, 9.9, 21.886], [0.088, 8.059, 20.01], [4.805, 4.747, 15.5], [6.364, 2.901, 21.68], [1.399, 2.753, 19.479], [2.325, 5.907, 17.827], [10.476, 1.203, 20.044], [7.612, 2.899, 23.269], [3.52, 8.152, 23.699], [4.951, 4.654, 22.164], [3.894, 4.696, 18.436], [6.423, 6.577, 19.571], [1.117, 2.896, 21.701], [3.835, 2.903, 21.884], [9.118, 8.238, 18.48], [4.292, 1.339, 18.046], [10.363, 9.877, 18.116], [4.95, 8.156, 22.162], [4.952, 1.154, 22.163], [2.569, 1.032, 19.458], [1.076, 8.153, 23.66], [8.759, 4.649, 23.701], [10.27, 6.527, 17.89], [10.205, 8.152, 22.185], [7.697, 4.905, 19.593], [7.798, 9.82, 17.844], [0.375, 1.934, 14.906], [1.076, 1.153, 23.66], [8.762, 1.148, 23.702], [0.449, 2.21, 17.768], [9.09, 6.401, 21.891], [3.519, 4.653, 23.698], [5.246, 1.265, 19.937], [5.907, 6.361, 16.157], [5.07, 8.323, 16.066], [5.468, 3.15, 18.021], [8.387, 3.243, 14.393], [2.169, 4.583, 15.239], [6.864, 2.863, 16.262], [8.656, 1.556, 16.228], [1.953, 7.992, 15.825], [6.418, 9.879, 16.286], [7.413, 4.883, 16.294], [7.757, 2.659, 11.622], [1.087, 6.183, 16.017], [1.908, 2.338, 16.064], [10.395, 9.396, 14.13], [9.944, 4.118, 16.235], [5.077, 9.941, 18.072], [7.7, 6.859, 17.808], [5.196, 2.009, 12.469], [8.532, 5.428, 14.438]]}, "structure_after_r2SCAN": {"cell_angstrom": [10.5, 10.5, 29.0], "elements": "Si Si Si O O Si O Si O O O O O Si O Si O Si O O O Si O O Si O O O O O Si Si Si O Si Si O Si O O O O Si O Si O O O O O Si Si O O O Si Si O O O Si O O Si O O O O O O O O Hf O O O Hf O O O O O O O O O O O Hf Hf O O O O Hf O Hf Hf Hf Hf Hf O O O O Hf O Hf O Hf Hf O O O O Hf O O Hf O Hf Hf Hf O O Hf Hf O Hf Hf O O O O Hf O O O O O O O O O Sc O O O O Sc O O Sc O Ba Sc Sc Ba O O O O Sc", "tags": "1000001001111010101000100000111111001100000110100011111111101111011010001222122122122221111112211121212112121222112111222112211122122121112212211111111111111111111", "positions_angstrom": [[4.361, 6.466, 11.936], [4.351, 6.326, 8.88], [2.448, 8.462, 8.031], [2.838, 4.144, 6.191], [7.627, 9.33, 5.333], [5.653, 1.527, 7.781], [5.313, 0.612, 9.047], [7.677, 0.293, 6.028], [6.146, 0.677, 6.461], [3.526, 2.813, 14.301], [8.104, 7.967, 12.247], [3.821, 6.273, 10.431], [3.844, 7.875, 12.617], [7.079, 5.138, 6.134], [9.336, 10.462, 12.091], [1.261, 4.443, 6.441], [1.245, 3.383, 10.405], [0.442, 7.311, 6.382], [4.096, 9.848, 10.959], [1.574, 8.473, 6.648], [0.241, 3.421, 5.64], [9.214, 2.897, 5.956], [8.243, 5.326, 12.337], [8.537, 1.519, 5.297], [8.112, 7.9, 5.964], [5.745, 7.101, 8.722], [7.882, 7.853, 7.584], [10.353, 6.924, 7.833], [9.27, 3.884, 9.842], [0.799, 0.602, 10.511], [0.152, 7.466, 9.377], [9.829, 10.35, 10.586], [7.594, 6.564, 11.567], [0.326, 6.024, 10.132], [7.291, 6.694, 8.574], [4.309, 4.074, 6.87], [7.84, 9.46, 14.63], [7.214, 8.489, 13.498], [3.362, 9.729, 8.379], [4.557, 2.524, 7.182], [8.149, 4.062, 5.572], [8.451, 0.153, 7.446], [8.473, 1.536, 8.314], [9.796, 8.784, 9.991], [3.878, 0.16, 9.578], [7.405, 5.312, 7.725], [1.566, 8.257, 9.356], [3.285, 7.091, 7.946], [7.002, 2.208, 8.384], [9.685, 7.836, 5.529], [4.396, 9.42, 12.483], [3.835, 1.734, 12.977], [7.981, 6.618, 10.007], [3.867, 5.271, 12.96], [2.838, 0.648, 16.365], [9.471, 2.831, 15.089], [1.781, 1.898, 10.685], [8.885, 0.936, 9.759], [2.416, 1.892, 12.194], [4.376, 4.826, 8.304], [3.522, 4.508, 14.355], [5.97, 6.46, 11.754], [3.756, 10.592, 13.457], [0.227, 4.418, 9.561], [0.984, 4.418, 8.061], [3.016, 1.507, 9.706], [6.955, 7.051, 14.273], [9.368, 2.627, 7.554], [5.955, 9.313, 12.893], [7.318, 6.586, 5.399], [1.026, 5.926, 5.803], [5.529, 4.662, 5.944], [1.29, 10.155, 19.219], [3.829, 6.64, 21.508], [6.316, 1.394, 23.268], [3.829, 10.14, 21.51], [6.698, 3.24, 19.273], [6.358, 6.641, 21.311], [1.111, 6.636, 21.332], [5.184, 4.901, 19.692], [6.315, 4.892, 23.265], [3.517, 1.387, 23.328], [2.884, 3.197, 17.448], [8.756, 8.388, 23.331], [1.071, 4.887, 23.288], [6.316, 8.397, 23.261], [9.086, 3.134, 21.516], [8.118, 3.208, 17.755], [6.427, 10.123, 19.232], [3.29, 9.158, 16.55], [5.258, 8.435, 19.737], [10.448, 4.786, 19.33], [5.082, 6.556, 17.733], [6.358, 10.148, 21.307], [2.368, 6.638, 22.911], [7.715, 1.356, 19.374], [1.183, 6.387, 19.094], [8.78, 5.192, 17.526], [10.203, 1.385, 21.811], [9.172, 1.335, 17.94], [7.609, 10.139, 22.896], [2.474, 8.851, 18.369], [1.113, 10.139, 21.33], [5.676, 1.452, 16.003], [2.503, 4.777, 19.508], [2.368, 3.136, 22.911], [9.963, 6.856, 14.691], [10.2, 4.885, 21.814], [7.798, 8.476, 19.6], [7.609, 6.638, 22.898], [2.368, 10.138, 22.912], [9.085, 10.136, 21.514], [0.075, 8.301, 19.65], [4.553, 5.008, 15.534], [6.36, 3.137, 21.308], [1.398, 3.0, 19.111], [2.32, 6.153, 17.446], [10.466, 1.429, 19.682], [7.608, 3.135, 22.897], [3.516, 8.388, 23.327], [4.947, 4.89, 21.792], [3.902, 4.935, 17.999], [6.423, 6.805, 19.222], [1.113, 3.132, 21.329], [3.831, 3.139, 21.512], [9.1, 8.452, 18.128], [4.257, 1.562, 17.684], [10.352, 10.096, 17.738], [4.946, 8.392, 21.79], [4.948, 1.39, 21.791], [2.545, 1.259, 19.106], [1.072, 8.389, 23.288], [8.755, 4.885, 23.329], [10.266, 6.739, 17.556], [10.202, 8.388, 21.813], [7.676, 5.116, 19.252], [7.769, 10.038, 17.534], [0.302, 2.116, 14.558], [1.072, 1.389, 23.288], [8.758, 1.384, 23.33], [0.411, 2.454, 17.417], [9.086, 6.637, 21.519], [3.515, 4.889, 23.326], [5.22, 1.49, 19.574], [5.868, 6.594, 15.877], [5.071, 8.549, 15.719], [5.447, 3.352, 17.664], [8.211, 3.332, 14.179], [2.02, 4.692, 14.951], [6.862, 3.037, 15.932], [8.649, 1.668, 15.946], [1.952, 8.228, 15.487], [6.414, 10.099, 15.932], [7.313, 5.064, 16.033], [7.693, 2.728, 11.459], [1.077, 6.431, 15.694], [1.815, 2.536, 15.769], [10.459, 9.699, 14.076], [9.819, 4.29, 15.856], [5.037, 10.159, 17.716], [7.693, 7.065, 17.479], [5.223, 2.114, 12.373], [8.541, 5.571, 14.276]]}, "run_times": ["melt and quench of 2 cells with the learned potential PET-MAD, 64 runs (163 atoms): 2,089 to 5,390 s each on 4 vCPUs (AMD EPYC, Intel Xeon).", "r²SCAN relaxation, 128 runs (163 atoms): 116 to 1,160 s each on 16 vCPUs (AMD EPYC, Intel Xeon).", "HSE06 single point, 4 runs (163 atoms): 442 to 1,558 s each on 16 vCPUs (AMD EPYC, Intel Xeon)."]}